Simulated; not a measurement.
{"formula": "Ag7Te3S", "space_group": "Cm", "property": "Bader charges", "method": {"name": "r²SCAN, with Bader's analysis of the density", "program": "our DFT code", "known_error": "In our tests on over 100 crystals, our DFT code's and VASP's mean charges of an element differed by 0.01 e in the median, and by about 0.3 e at most, in perchlorates, where our DFT code's match a calculation with all the electrons."}, "notes": ["Sites are numbered by element in the order of the structure's list, and are given only where an element's atoms differ by 0.05 e or more.", "A Bader charge is not an oxidation state: in a salt it's usually smaller, and in an alloy it also counts how the atoms share the space.", "Our own script averages the atoms' charges, and gives any maximum of the density on a bond between two like atoms of a non-metal or metalloid to those atoms.", "Electrons between the atoms, as in an electride, count as an atom's unless the density has a maximum there.", "The values leave out spin–orbit coupling."], "values": {"mean_charges_e": {"Ag": 0.23, "Te": -0.29, "S": -0.75}, "charges_of_unlike_sites_e": {"Ag1": 0.23, "Ag2": 0.26, "Ag3": 0.14, "Ag4": 0.24, "Ag5": 0.25}, "mean_basin_volumes_Å3": {"Ag": 21.2, "Te": 31.8, "S": 23.1}}, "structure": {"cell": {"a": 9.805, "b": 9.021, "c": 7.504, "beta": 126.49}, "sites": [["Ag", "2a", 0, 0, 0], ["Ag", "2a", 0.2869, 0, 0.5891], ["Ag", "2a", 0.6353, 0, 0.138], ["Ag", "4b", 0.207, 0.2317, 0.016], ["Ag", "4b", 0.4255, 0.2792, 0.5367], ["Te", "2a", 0.6284, 0, 0.7557], ["Te", "4b", 0.0754, 0.2445, 0.2841], ["S", "2a", 0.1229, 0, 0.766]], "relaxed_in": "r²SCAN", "starting_structure": "a calculated one from the Alexandria database"}, "ground_state": {"method": "r²SCAN", "program": "our DFT code", "energy_above_hull_meV_per_atom": 49, "magnetic_order": "none"}, "run_times": {"this_property": ["Our DFT code, r²SCAN single point with Bader charges (11 atoms, 360 k-points): 31 s on 16 vCPUs (AMD EPYC)."]}}